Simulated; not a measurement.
{"formula": "La12Co7Al", "space_group": "R-3", "property": "orbital make-up of the electronic states", "method": {"name": "r²SCAN, with Löwdin's projections of the states", "program": "our DFT code", "known_error": "In our tests on 61 crystals, our DFT code and VASP agreed within 0.05 eV on a centre and 1 point on a share nine times in ten, but another choice of orbitals often changes a share by 10 to 60% of itself, and typically moves a centre by 0.1 eV, or by 0.3 for an early metal's d and 0.7 for a metal's p."}, "notes": ["Our DFT code projects the states on free atoms' orbitals, made orthogonal by Löwdin's method, and our own script averages over energy, so counts and shares are approximate.", "A shell's centre is the mean energy of the middle 80% of its filled states, over all its element's atoms, and its marks are the means around their 10% and 90% points. Its count includes its share of the bonds, so a formally empty shell has one too.", "Energies are from the Fermi level, and states are counted down to −12 eV, or −17 for La 5d and Al 3p. A shell may have gaps between its marks, so its centre is a mean and needn't be a level. Weight in a distant band can pull a mark far out, and the centre too.", "Densities of states are of both spins, and are converged to about 5%, except beside narrow peaks and in dips. Those at the Fermi level are averaged over about 0.1 eV, so beside a steep edge they take in its tail.", "The rest of the states lies in shells that aren't named, such as most elements' outer s, or in no orbital, as between the atoms. Most metals' empty p shells aren't projected on, so their neighbours' counts and shares take in part of that weight.", "The d shell of La is wide enough to take in part of the neighbours' states, so its weight in the filled states and at the Fermi level can be too high.", "The f shell of La is empty in the free atom, so its count is mixed in from other states, and its weight in the filled states and at the Fermi level depends much on the projection.", "The remaining notes are on the crystal's structure and ground state.", "r²SCAN puts the magnetic metals Cr, Fe and Co too low in energy beside many of their compounds, so one that has been made can seem unstable, most of all where that element is among its competing phases."], "caution": "The crystal's structure or ground state is in some doubt; see the notes after the results.", "structure": {"cell": {"a": 14.557, "c": 9.031}, "sites": [["La", "18f", -0.0094, 0.433, 0.8302], ["La", "18f", 0.0546, 0.1632, 0.7939], ["Co", "3a", 0, 0, 0], ["Co", "18f", 0.0651, 0.1813, 0.4184], ["Al", "3b", 0, 0, 0.5]], "relaxed_in": "r²SCAN", "starting_structure": "a calculated one from the Alexandria database"}, "values": {"filled_shells": {"La 5d": {"electrons_per_atom": 2.3, "centre_eV": -1.56, "lower_mark_eV": -2.9, "upper_mark_eV": -0.3}, "La 4f": {"electrons_per_atom": 0.2, "centre_eV": -1.43, "lower_mark_eV": -2.5, "upper_mark_eV": -0.3}, "Co 3d": {"electrons_per_atom": 7.9, "centre_eV": -1.69, "lower_mark_eV": -2.5, "upper_mark_eV": -0.8}, "Al 3p": {"electrons_per_atom": 2.3, "centre_eV": -3.08, "lower_mark_eV": -4.0, "upper_mark_eV": -0.6}}, "states_at_the_fermi_level_per_eV_per_atom": 0.81, "mean_states_per_eV_per_atom_in_ranges_from_the_fermi_level": {"−1.5 to 0 eV": 1.36, "−0.3 to 0 eV": 0.85, "0 to 0.3 eV": 0.92, "0 to 1.5 eV": 1.14}, "shares_at_the_fermi_level_percent": {"La 5d": 58, "Co 3d": 17, "La 4f": 6, "Al 3p": 3, "the rest": 16}, "states_at_the_fermi_level_per_eV_per_atom_of_its_element": {"La 5d": 0.78, "La 4f": 0.076, "Co 3d": 0.4, "Al 3p": 0.52}}, "ground_state": {"method": "r²SCAN", "program": "our DFT code", "energy_above_hull_meV_per_atom": 95, "magnetic_order": "antiferromagnetic", "kind_of_order_is_decided_in_this_method": false}, "notes_on_the_results": {"notes": ["Within 1.5 eV of the Fermi level the density of states, per eV and atom and averaged over about 0.1 eV, is highest (2.47) at the lower end of that range. Within 1.5 eV of the Fermi level it is lowest (0.79) at −0.05 eV.", "The remaining notes are on the crystal's structure and ground state.", "The magnetic order is undecided, since the lowest states are too close to rank with confidence. DFT often gives a metal weak moments that the real one lacks, so this one's may not be real."]}, "run_times": {"this_property": ["Our DFT code, r²SCAN single point with density of states (40 atoms, 4×4×4 k-mesh, 7×7×7 k-mesh for the density of states, spin-polarised): 26 min on 32 vCPUs (Intel Xeon)."]}}